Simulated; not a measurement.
{"material": "GaN with Mg on 16.7% of the cation sites and Si on 16.7% of the cation sites, as a (0001) film at +2% biaxial strain", "series": ["GaN with 8 Mg on cation sites and 8 X on cation sites, in a cell of 48 formula units, as a film at +2% strain: the element X changes", "GaN with n Mg on cation sites and n Si on cation sites, in a cell of 48 formula units, as a film at +2% strain: the number n changes", "GaN with 8 Mg on cation sites and 8 Si on cation sites, in a cell of 48 formula units, as a film: the strain changes", "GaN with 8 X on cation sites and 8 Si on cation sites, in a cell of 48 formula units, as a film at +2% strain: the element X changes"], "method": "Plane-wave PAW DFT in our DFT code, with static nuclei, in a neutral periodic cell of 48 formula units, Ga32Mg8Si8N48. Structures were searched with the learned potential PET-MAD, which also proposed the steps, and relaxed on r²SCAN+rVV10's forces at the k-point (¼, ¼, ¼). Values in r²SCAN, PBEsol and LDA are each relaxed again in that functional, on its own lattice, and HSE06's are single points on the r²SCAN+rVV10 structures. Energies, gaps and charges are taken on four k-points that include Γ, after a search for lower electronic states, which also tries spin in the main method, and in the others if the gap is narrow. A gap is between the last filled and the first empty level there, a defect's included. The smooth cutoff is centred at 570 eV, or 510 eV in HSE06. The film is a bulk cell with no surfaces, whose plane is held at this strain from the same composition's stress-free wurtzite phase (positive is tensile). Its height is free. The cations are in one fixed quasi-random arrangement. VASP 6.6.1 repeated the r²SCAN+rVV10 points at (¼, ¼, ¼) and 600 eV. Coordinations are Hoppe's effective ones, with their weighted bond lengths. The layered structure is the wurtzite's own cell, relaxed with each column's mean buckling held at zero, so it needn't be a minimum. Two cells' levels are lined up by the mean electrostatic potential at their N atoms. There is no vibrational, surface or interface energy.", "known_errors": ["The checks against measurements give mean differences, for r²SCAN+rVV10 unless another method is named. Our marks were set beforehand. A value's is in brackets, and changes between compositions or stresses have to be within 50% of their size, with 80% going the right way.", "The lattice constant a, against AlScN and GaScN films: 0.8% off on 13 values (mark 1%); the changes are 31% off; 9 of 9 go the right way. This met our marks.", "The ratio c/a, against AlScN, AlBN, GaScN and ZnMgO films: 0.9% off on 20 values (mark 1.5%); the changes are 33% off; 12 of 12 go the right way. This met our marks.", "The HSE06 gap, against AlScN, AlBN, AlYN and ZnMgO films: 12% off on 13 values (mark 10%); the changes are 39% off; 7 of 8 go the right way. This missed our marks.", "The dopant's share past which rock salt is lower than wurtzite, against where it first appears in films: 33% off on 4 values (mark 25%). This missed our marks. It's 49% against 35 to 40% in AlScN, 37% against 58% in ZnMgO, and 19% against 30% in AlCrN.", "Other dopants weren't checked, nor the effects of vacancies or strain.", "VASP's r²SCAN+rVV10 differs by 1% on 7 energies (of 339 meV per formula unit on average).", "In undoped crystals, on 33 energies (of 350 meV per formula unit on average), the differences from the RPA are 3% for r²SCAN+rVV10, 5% for r²SCAN, 9% for PBEsol, 6% for LDA and 4% for HSE06.", "A doped cell's stress-free phases are searched twice, the second time harder. So a lower form may remain.", "Another quasi-random arrangement of the dopants changed 36 energies between phases by 5% on average, and 27 meV per formula unit at most."], "energy_over_the_wurtzite_phase_meV_per_formula_unit": {"layered hexagonal (held flat)": {"r²SCAN+rVV10": 431.5, "r²SCAN": 434.2, "PBEsol": 405.1, "LDA": 417.8, "HSE06": 439.6, "r²SCAN+rVV10 in VASP": 437.0, "methods_agree_on_the_sign": "yes"}}, "lowest_of_these": {"r²SCAN+rVV10": "wurtzite", "r²SCAN": "wurtzite", "PBEsol": "wurtzite", "LDA": "wurtzite", "HSE06": "wurtzite", "r²SCAN+rVV10 in VASP": "wurtzite"}, "changes": {"from": "GaN with Mg on 16.7% of the cation sites and Si on 16.7% of the cation sites, as a (0001) film at 0% biaxial strain", "the layered hexagonal (held flat) phase's energy over the wurtzite phase's, in meV per formula unit": {"r²SCAN+rVV10": -95.0, "r²SCAN": -88.3, "PBEsol": -93.2, "LDA": -99.4, "HSE06": -91.0, "methods_agree_on_the_sign": "yes"}, "the wurtzite phase's gap, in eV": {"r²SCAN+rVV10": -0.11, "r²SCAN": -0.12, "PBEsol": -0.09, "LDA": -0.1, "HSE06": -0.13, "methods_agree_on_the_sign": "yes"}, "the wurtzite phase's last filled and first empty levels, in eV": {"HSE06": [-0.06, -0.18]}}, "phases": {"wurtzite": {"search": "PET-MAD relaxed 17 starts, of which 17 kept this phase, and r²SCAN+rVV10 refined 1.", "r²SCAN+rVV10": {"a_A": 3.228, "c_A": 5.068, "c_over_a": 1.57, "mean_u": 0.3832, "least_and_most_buckling_of_a_column_A": [0.46, 0.75], "volume_per_cation_site_A3": 22.87, "by_element": {"Ga": {"coordination": 3.9, "bond_A": 1.955, "bader_charge_e": 1.65}, "Mg": {"coordination": 3.9, "bond_A": 2.059, "bader_charge_e": 1.7}, "Si": {"coordination": 3.9, "bond_A": 1.785, "bader_charge_e": 3.12}, "N": {"coordination": 3.6, "bond_A": 1.921, "bader_charge_e": -1.91}}, "mean_stress_in_the_plane_GPa": 7.7}, "r²SCAN": {"a_A": 3.235, "c_A": 5.079}, "PBEsol": {"a_A": 3.235, "c_A": 5.08}, "LDA": {"a_A": 3.206, "c_A": 5.035}, "gap_eV": {"r²SCAN+rVV10": 2.02, "r²SCAN": 2.01, "PBEsol": 1.53, "LDA": 1.74, "HSE06": 2.9}}, "layered hexagonal (held flat)": {"r²SCAN+rVV10": {"a_A": 3.228, "c_A": 4.726, "c_over_a": 1.464, "mean_u": 0.5, "least_and_most_buckling_of_a_column_A": [0.0, 0.0], "volume_per_cation_site_A3": 21.33, "by_element": {"Ga": {"coordination": 3.4, "bond_A": 1.896, "bader_charge_e": 1.7}, "Mg": {"coordination": 4.0, "bond_A": 2.028, "bader_charge_e": 1.71}, "Si": {"coordination": 3.6, "bond_A": 1.759, "bader_charge_e": 3.13}, "N": {"coordination": 3.3, "bond_A": 1.87, "bader_charge_e": -1.94}}, "mean_stress_in_the_plane_GPa": -9.3}, "r²SCAN": {"a_A": 3.235, "c_A": 4.762}, "PBEsol": {"a_A": 3.235, "c_A": 4.726}, "LDA": {"a_A": 3.206, "c_A": 4.677}, "gap_eV": {"r²SCAN+rVV10": 2.04, "r²SCAN": 1.99, "PBEsol": 1.54, "LDA": 1.79, "HSE06": 2.87}, "last_filled_and_first_empty_levels'_shifts_from_the_wurtzite_phase_eV": {"HSE06": [0.33, 0.3]}}}, "r²SCAN+rVV10_structure_of_the_wurtzite_phase": {"cell_A": [[9.684, 0.0, 0.0], [0.0, 11.183, 0.0], [0.0, 0.0, 10.135]], "fractional_positions": {"Ga": "0.9984 0.9922 0.0000; 0.1713 0.2486 0.0016; 0.0039 0.1651 0.2503; 0.0021 0.9959 0.5021; 0.1711 0.2515 0.5032; 0.0021 0.1664 0.7502; 0.1652 0.4173 0.7456; 0.9931 0.6658 0.2468; 0.1700 0.9155 0.2496; 0.0058 0.5007 0.4999; 0.0014 0.6658 0.7486; 0.1672 0.9104 0.7501; 0.3311 0.1637 0.2485; 0.4965 0.4204 0.2518; 0.4965 0.2491 0.5045; 0.3312 0.5034 0.0017; 0.4979 0.7468 0.9970; 0.5029 0.9228 0.2511; 0.5077 0.7554 0.5009; 0.5002 0.9130 0.7553; 0.8356 0.2536 0.9992; 0.6655 0.1702 0.2488; 0.6659 0.0026 0.5038; 0.8353 0.2475 0.5006; 0.6625 0.1720 0.7510; 0.8355 0.4178 0.7470; 0.6666 0.4988 0.9995; 0.8269 0.9184 0.2521; 0.6653 0.5008 0.5012; 0.8349 0.7533 0.5031; 0.6674 0.6654 0.7505; 0.8344 0.9203 0.7547", "Mg": "0.1664 0.4154 0.2456; 0.3344 0.9975 0.9895; 0.3336 0.9972 0.5043; 0.3370 0.1664 0.7507; 0.4995 0.4176 0.7464; 0.3330 0.6697 0.7424; 0.6651 0.0048 0.9945; 0.8283 0.7506 0.9956", "Si": "0.0010 0.5002 0.0015; 0.1707 0.7406 0.0005; 0.1590 0.7482 0.4974; 0.4977 0.2581 0.0029; 0.3359 0.6612 0.2511; 0.3252 0.4978 0.5033; 0.8337 0.4200 0.2488; 0.6680 0.6642 0.2552", "N": "0.9991 0.9949 0.1938; 0.1656 0.2433 0.1899; 0.0025 0.1651 0.4412; 0.1767 0.4249 0.4457; 0.0035 0.9998 0.6919; 0.1595 0.2548 0.6928; 0.0023 0.1651 0.9442; 0.1532 0.4240 0.9503; 0.9787 0.4986 0.1791; 0.1804 0.7361 0.1824; 0.0094 0.6696 0.4385; 0.1595 0.8934 0.4390; 0.9990 0.5018 0.6891; 0.1561 0.7482 0.6679; 0.0207 0.6527 0.9521; 0.1564 0.8867 0.9462; 0.3335 0.9956 0.1962; 0.5010 0.2575 0.1824; 0.3334 0.1736 0.4378; 0.4839 0.4314 0.4433; 0.3309 0.9896 0.7060; 0.5071 0.2497 0.6863; 0.3495 0.1853 0.9538; 0.4972 0.4119 0.9570; 0.3393 0.5157 0.1945; 0.5011 0.7291 0.2054; 0.3146 0.6604 0.4316; 0.5093 0.9131 0.4386; 0.3246 0.4998 0.6720; 0.5105 0.7490 0.6848; 0.3200 0.6686 0.9472; 0.5035 0.9040 0.9437; 0.6679 0.0056 0.1962; 0.8328 0.2694 0.1944; 0.6672 0.1725 0.4386; 0.8381 0.4201 0.4236; 0.6683 0.0034 0.6954; 0.8354 0.2517 0.6922; 0.6549 0.1923 0.9475; 0.8493 0.4275 0.9437; 0.6796 0.5058 0.2028; 0.8154 0.7427 0.2026; 0.6695 0.6642 0.4288; 0.8338 0.9172 0.4443; 0.6776 0.5030 0.6866; 0.8362 0.7498 0.6945; 0.6563 0.6567 0.9408; 0.8384 0.9204 0.9398"}}, "run_times": ["one phase's search with PET-MAD, and its r²SCAN+rVV10 relaxations in our DFT code, 2 runs (96 atoms): 163 to 224 s each on 8 vCPUs (AMD EPYC).", "one phase's r²SCAN+rVV10 relaxations in our DFT code as a clamped film, with starts and steps from PET-MAD (96 atoms): 96 s on 8 vCPUs (Intel Xeon).", "one route's r²SCAN+rVV10 relaxations and elastic bands in our DFT code, with starts and steps from PET-MAD (96 atoms): 910 s on 8 vCPUs (AMD EPYC 9755).", "r²SCAN+rVV10 single points in our DFT code, with a search for lower electronic states and Bader charges (96 atoms): 478 s on 8 vCPUs (AMD EPYC 9755).", "the phases, bands and saddle relaxed again in r²SCAN, in our DFT code, with steps from PET-MAD (96 atoms): 596 s on 8 vCPUs (AMD EPYC 9755).", "r²SCAN single points in our DFT code, with a search for lower electronic states (96 atoms): 119 s on 8 vCPUs (AMD EPYC 9755).", "the phases, bands and saddle relaxed again in PBEsol, in our DFT code, with steps from PET-MAD (96 atoms): 545 s on 8 vCPUs (AMD EPYC 9755).", "PBEsol single points in our DFT code, with a search for lower electronic states (96 atoms): 86 s on 8 vCPUs (AMD EPYC 9755).", "the phases, bands and saddle relaxed again in LDA, in our DFT code, with steps from PET-MAD (96 atoms): 677 s on 8 vCPUs (AMD EPYC 9755).", "LDA single points in our DFT code, with a search for lower electronic states (96 atoms): 64 s on 8 vCPUs (AMD EPYC 9755).", "HSE06 single points in our DFT code, with a search for lower electronic states (96 atoms): 29 s on one H100."]}